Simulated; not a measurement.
{"formula": "Hf3TiN", "space_group": "Pm-3m", "property": "optical response and colour of a metal", "method": {"name": "r²SCAN", "program": "dft", "known_error": "In our tests on 21 metals, its reflectance near 633 nm missed the measured one by 4 percentage points in the median, but by 19 to 28 in copper, TiN and AuAl₂, and in an earlier test by 38 in VN."}, "notes": ["The spectrum is that of independent particles, without local fields or spin–orbit coupling. The free electrons' damping isn't calculated, but taken as 0.1 eV. The transitions between bands are smeared by 0.1 eV, and their lifetimes, which would smooth peaks and dips, are left out.", "A reflectance is a flat surface's at normal incidence, and the colour is that of its mirror reflection in daylight. They and ε are means over polarisations. The film is free-standing and has that mean ε, and the sunlight is AM1.5G. The sphere is far smaller than the wavelength, and a value for a range is a mean over photon energy. The dip is the lowest clear local minimum from 390 to 750 nm, and its place is only rough.", "These are the figures of the magnetic order that is given, and can change much with that order. The plasma energy and colour can be far off if the moments are false.", "The lowest plasmon is taken as the first energy at which ε₁ rises through zero with an ε₂ under 2, or under 5 if that zero is sharp. The strongest peak of energy loss can lie far higher. Over 8 eV ε₁ often grazes zero, so the plasmon can be many eV wide, and another zero could have counted. Its energy hasn't been tested against measurement.", "The remaining notes are on the crystal's structure and ground state.", "r²SCAN can give a metal moments that are too large, or that the real one lacks, and can choose the wrong order."], "structure": {"cell": {"a": 4.442}, "sites": [["Hf", "3c", 0, 0.5, 0.5], ["Ti", "1a", 0, 0, 0], ["N", "1b", 0.5, 0.5, 0.5]], "relaxed_in": "r²SCAN", "starting_structure": "a calculated one from the Alexandria database"}, "values": {"unscreened_plasma_energy_of_free_electrons_eV": 2.66, "lowest_plasmon_eV": 10.24, "interband_onset_eV": null, "reflectance_percent": {"450 nm": 43, "550 nm": 45, "633 nm": 51, "650 nm": 54}, "permittivity_at_633_nm": {"ε1": -2.0, "ε2": 14}, "dip_in_reflectance": {"wavelength_nm": 430, "reflectance_percent": 41}, "interband_ε2": {"0.5 eV": 56, "0.75 eV": 57, "1 eV": 31, "1.25 eV": 24, "1.5 eV": 28, "2 eV": 13, "3 eV": 13, "5 eV": 9.2}, "plasmonic_quality_−ε1/ε2_at_633_nm": 0.14, "colour_CIELAB": {"L*": 73, "a*": 2, "b*": 3, "C*": 4}, "sunlight_absorbed_by_an_opaque_piece_percent": 46, "daylight_through_a_10_nm_film_percent": 32, "absorption_of_a_small_sphere_in_water_um2_per_um3": {"400 to 700 nm": 16, "700 to 1350 nm": 5.6}, "mean_interband_ε2_from_800_to_2500_nm": 38}, "ground_state": {"method": "r²SCAN", "program": "dft", "energy_above_hull_meV_per_atom": 101, "magnetic_order": "antiferromagnetic"}, "notes_on_the_results": {"notes": ["The mean ε₁ first rises through zero at 0.45 eV, but with an ε₂ of 68 that is too damped to count as a plasmon. The lowest zero that is sharp, or has little loss, is the plasmon at 10.24 eV.", "The mean ε₂ of the transitions between bands is already over 1 at 0.3 eV, the lowest energy that is looked at, so no onset is given. A clear window, in which it stays under 1 just above the plasmon, is looked for only where the plasmon lies under 5 eV.", "Between 0.5 and 5 eV, a small sphere of it in water absorbs with its most prominent peak at 4.04 eV, where its cross-section for each volume is 48 μm² per μm³ and ε is −0.55 + 7.9i. The sphere's plasmon needs ε₁ near −3.5 and a small ε₂."]}, "run_times": {"this_property": ["r²SCAN single point with independent-particle optics (10 atoms, 8×8×8 k-mesh, 92 empty bands, spin-polarised): 32 min on 4 vCPUs (AMD EPYC)."]}}